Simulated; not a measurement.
{"formula": "LaRuPd2Al4", "space_group": "R-3m", "property": "relaxed structure and formation energy", "method": {"name": "r²SCAN", "program": "dft", "known_error": "On alloys and other crystals with few anions or none in our tests, it missed measured formation enthalpies by 0.05 eV per atom and volumes by 1.5% on average. Its competing phases and elements may have used any of our builds. Put on one zero, their energies agreed within 0.13 meV per atom in nine of ten, but about one magnetic run in fifty ended in another state."}, "notes": ["A learned potential took the relaxation's first steps, and DFT finished it. No distortion of lower symmetry was looked for, except any that an order of spins or orbitals brings, so the crystal may be unstable against one.", "The hull is built from a list of measured and predicted phases of these elements, in the same method. Most of those were relaxed by a learned potential and then loosely by DFT, which in a few left the potential's cell as it was.", "In our tests the cohesive energies of 22 transition metals missed by 0.4 eV per atom on average, and a compound carries its elements' errors in proportion.", "The states at the Fermi level are averaged over about 0.1 eV.", "A label such as Al1 counts that element's sites, in the structure's order.", "Our list of phases has no other structure of this formula, so none was compared."], "structure": {"cell": {"a": 4.229, "c": 27.716}, "sites": [["La", "3a", 0, 0, 0], ["Ru", "3b", 0, 0, 0.5], ["Pd", "6c", 0, 0, 0.2311], ["Al", "6c", 0, 0, 0.1363], ["Al", "6c", 0, 0, 0.4094]], "relaxed_in": "r²SCAN", "before_relaxation": {"source": "a calculated one from the Alexandria database", "space_group": "R-3m", "cell": {"a": 4.254, "c": 27.684}, "sites": [["La", "3a", 0, 0, 0], ["Ru", "3b", 0, 0, 0.5], ["Pd", "6c", 0, 0, 0.232], ["Al", "6c", 0, 0, 0.1359], ["Al", "6c", 0, 0, 0.4081]]}}, "values": {"formation_energy_eV_per_atom": -0.791, "energy_above_hull_meV_per_atom": 69, "cohesive_energy_eV_per_atom": 4.89, "band_gap_eV": 0.0, "states_at_fermi_level_per_eV_per_atom": 0.45, "unenhanced_sommerfeld_coefficient_mJ_per_K2_per_mol_of_atoms": 1.06, "density_g_per_cm3": 6.51, "volume_Å3_per_atom": 17.89, "magnetic_order": "none", "dimensions_of_bonding": 3, "is_polar": false, "nearest_neighbours_Å": {"Ru–Al": 2.51, "Pd–Al": 2.55, "La–Al": 3.23}, "neighbours": {"La": "6 Al at 3.23 Å [octahedron, angles 82 to 98°]", "Ru": "8 Al (2 at 2.51 and 6 at 2.58 Å) and 6 Pd at 3.03 Å", "Pd": "7 Al (3 at 2.55, 3 at 2.62 and 1 at 2.63 Å) and 3 Ru at 3.03 Å", "Al1": "3 Ru at 2.58 Å, 4 Pd (3 at 2.62 and 1 at 2.63 Å) and 6 Al (3 at 2.96 and 3 at 2.97 Å)", "Al2": "1 Ru at 2.51 Å, 3 Pd at 2.55 Å, 3 Al at 2.96 Å and 3 La at 3.23 Å"}, "shortest_distances_of_other_pairs_Å": {"La–Pd": 3.74}, "lowest_mixture_of_other_formulas": [{"formula": "LaPd2Al3", "space_group": "P6/mmm", "share_of_atoms": 0.429, "formation_energy_eV_per_atom": -0.877, "structure_is_from": "the Materials Project"}, {"formula": "Ru2PdAl3", "space_group": "Cmmm", "share_of_atoms": 0.214, "formation_energy_eV_per_atom": -0.881, "structure_is_by_analogy": true}, {"formula": "La3Pd4Al4", "space_group": "Immm", "share_of_atoms": 0.196, "formation_energy_eV_per_atom": -0.875, "structure_is_from": "Alexandria"}, {"formula": "RuAl2", "space_group": "Fddd", "share_of_atoms": 0.161, "formation_energy_eV_per_atom": -0.769, "structure_is_from": "the Materials Project"}], "energy_above_that_mixture_meV_per_atom": 69}, "notes_on_the_results": {"notes": ["The formation energy is relative to double hcp La, hcp Ru, fcc Pd (ferromagnetic in r²SCAN, unlike the real metal; the moments lower that metal by about 10 meV per Pd atom) and fcc Al.", "No lower state came from starting with parallel or opposed spins."]}, "run_times": {"relaxation_and_ground_state": ["The learned potential PET-MAD, first guess at the structure, which DFT may not use (8 atoms): 10 s on 4 vCPUs (Intel Xeon).", "r²SCAN single point, 7 runs (8 atoms): from 5 s (338 k-points, light settings) to 13 s (722 k-points) on 4 vCPUs (AMD EPYC), summing to 58 s.", "r²SCAN single point, 3 runs (16 atoms, spin-polarised, light settings): from 8 s (169 k-points) to 14 s (196 k-points) on 16 vCPUs (AMD EPYC), summing to 34 s.", "r²SCAN relaxation (8 atoms, 338 k-points, 5 steps): 8 s on 16 vCPUs (AMD EPYC).", "r²SCAN single point with band energies (8 atoms, 392 k-points, bands at 180 k-points): 7 s on 16 vCPUs (AMD EPYC).", "Together these used 18 vCPU-minutes."]}}